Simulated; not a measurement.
{"formula": "Fe2WO6", "space_group": "Pnnm", "property": "magnetocrystalline anisotropy and orbital moments", "method": {"name": "r²SCAN with spin–orbit coupling, in the projected form, by second variation, without the spins' canting", "program": "dft", "known_error": "On insulators with first-row d³ or high-spin d⁵ ions in our tests, it missed the measured anisotropy by up to 0.35 meV per magnetic atom. On eight of those in the DFT code, second variation missed by up to 0.13 meV, which was half of that crystal's measured value, and gave the wrong sign for one with a tiny anisotropy. r²SCAN has no unique form for spins that can tilt. On 60 random magnets with small cells, in the DFT code but with older PAW data and coarser k-meshes, the spin–orbit part in its multicollinear form, which we trust less, differed from the projected form's by a median of 21%, and had the other sign for 6."}, "notes": ["Spin–orbit coupling is added to the collinear state by second variation. In r²SCAN the spin moments within atomic spheres are Fe ±3.81 μB. This calculation leaves out the U, so its moments and gap differ from the ground state's. Without spin–orbit coupling, and on a rough k-mesh, the gap is about 1.5 eV.", "With so heavy an element, second variation can be a third off a self-consistent result.", "The anisotropy is for 0 K, and includes the dipolar energy. We haven't tested the orbital moments against measurements.", "The remaining notes are on the crystal's structure and ground state.", "In our tests on oxides, the gap in r²SCAN with a U missed measured ones by 0.5 eV on average, and was about as often too wide as too narrow.", "r²SCAN+U can choose the wrong magnetic order, or give one to a crystal that really has none."], "structure": {"cell": {"a": 4.711, "b": 5.101, "c": 8.497}, "sites": [["Fe", "4e", 0, 0, 0.1923], ["W", "2c", 0, 0.5, 0], ["O", "4g", 0.1972, 0.1796, 0], ["O", "8h", 0.2298, 0.6577, 0.1639]], "relaxed_in": "r²SCAN+U (U = 2.5 eV on Fe and 3 eV on W)", "starting_structure": "a calculated one from the Alexandria database"}, "values": {"anisotropy_constant_MJ_per_m3": 0.4, "anisotropy_energy_meV_per_magnetic_atom": 0.13, "easy_axis": "b", "hard_axis": "a", "direction_is_clear_of_the_known_error": false, "orbital_moments_μB": {"spins along b": {"Fe": 0.015}, "spins along c": {"Fe": 0.013}}}, "ground_state": {"method": "r²SCAN+U", "program": "dft", "energy_above_hull_meV_per_atom": 78, "magnetic_order": "antiferromagnetic"}, "notes_on_the_results": {"notes": ["In the calculated order, spins are opposed in all of the Fe–Fe pairs at 3.27 Å and in all at 3.61 Å. The real crystal's pattern can be another.", "The easiest direction comes out as b. Spins along c cost 0.126 meV per magnetic atom more, and along a, the hardest, 0.133. The barrier between the first two is K = 0.397 MJ/m³, to within about 0.017 from the k-points and their smearing. In our tests on insulators semilocal functionals have missed by as much as this K, so which direction is easiest is in some doubt.", "In meV per magnetic atom, the energy along c less that along b is made of +0.130 from spin–orbit coupling in second variation and −0.004 from the dipolar fields between the atoms (without a sample's shape). Half the change in each element's spin–orbit energy is Fe +0.093, W +0.038, O −0.005. That splits what two elements cause together equally between them, and would add up to the first part if second order were exact.", "Orbital moments are means over a site's atoms, projected on orthogonalised (Löwdin) atomic orbitals, in second variation, and positive where parallel to the atom's spin.", "The dipolar part is summed over the spin density of the run without spin–orbit coupling. It leaves out each atom's field on itself, taking an atom to be all the points that lie nearest to it. With touching spheres as the atoms, it would be −0.003 meV per magnetic atom, in place of −0.004.", "In its projected form, r²SCAN sees the spin density only along the direction that is being tested, so a tilt of the spins away from that direction has no exchange field. Symmetry lets the spins cant when they lie along some of these directions. The projected form leaves out the energy of that canting, which can exceed the whole anisotropy, and reverse its sign. Second variation in the multicollinear form, which includes canting but can also give an ion a false anisotropy, above all one of spin ½, would make the whole energy along c less that along b +0.165 meV per magnetic atom, in place of +0.126.", "The finest k-mesh has 600 points, with a smearing of 0.05 eV. The directions are compared by their free energies at that smearing. The PAW data and the cutoff, of 594 eV, are the defaults of the DFT code.", "The remaining notes are on the crystal's structure and ground state.", "Another structure of this formula, a measured one (COD 2310464) in space group Pbcn, lies 68 meV per atom below the crystal."]}, "run_times": {"this_property": ["r²SCAN single point (18 atoms, 75 k-points, spin-polarised): 36 s on 4 vCPUs (Intel Xeon).", "NumPy and SciPy, dipolar sum over the spin density: 18 s on 4 vCPUs (Intel Xeon).", "r²SCAN single point with force-theorem magnetic anisotropy, continued from the converged state, 2 runs (18 atoms, 75 k-points, 600-point k-mesh for the non-self-consistent bands, spin-polarised): 6.5 to 8.6 min each on 4 vCPUs (Intel Xeon).", "Together these used 64 vCPU-minutes."]}}